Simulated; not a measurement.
{"formula": "Ca3Ga3Ge3O14", "space_group": "P321", "property": "surface energy and work function", "of": {"face": "(1 0 -1 1)", "terminations": ["Ca, with 2 O at 0.11 Å beneath it as cut", "O, with Ga at 0.50 Å beneath it as cut"]}, "method": {"name": "r²SCAN on a slab", "program": "dft", "known_error": "In our r²SCAN tests on four faces of Fe and Ni, work functions were 0.25 to 1.0 eV too low, and Fe's mean surface energy matched measurement; other magnets' are untested."}, "notes": ["The slab was started in the crystal's magnetic order, and no other was tried at the face.", "The surface stress is rough: in our test on one face of a metal, it went from 0.8 to 1.9 N/m with the mesh and the thickness.", "The cut breaks 12.8 Ca–O (2.36 to 2.84 Å), 2.8 Ga–O (1.83 Å) and 2.8 Ge–O (1.76 to 1.90 Å) bonds per nm², for the two new faces together.", "The slab's two sides differ, so its energy and stress are their means, and any pair of numbers is in the order of the terminations.", "The slab is bare and stoichiometric. A learned potential (PET-OMat) chose its cut and starting positions, from which r²SCAN relaxed it, with its middle held. A reconstruction may have been missed, and no other thickness was tried.", "The remaining notes are on the crystal's structure and ground state.", "Without a U, r²SCAN can turn an insulating oxide or halide with moments into a metal.", "r²SCAN can give a metal moments that are too large, or that the real one lacks, and can choose the wrong order."], "caution": "Some of these results are doubtful; see the notes after them.", "values": {"mean_surface_energy_J_per_m2": 0.88, "work_function_eV": null, "mean_tensile_surface_stress_averaged_over_directions_N_per_m": 0.9, "outer_atoms_move_out_from_slab_middle_A": [{"Ca": -0.4}, {"O": 0.4}]}, "structure": {"cell": {"a": 8.138, "c": 4.973}, "sites": [["Ca", "3e", 0.4197, 0, 0], ["Ga", "3f", 0.7572, 0, 0.5], ["Ge", "1a", 0, 0, 0], ["Ge", "2d", "1/3", "2/3", 0.4568], ["O", "2d", "1/3", "2/3", 0.802], ["O", "6g", 0.0782, 0.2138, 0.7708], ["O", "6g", 0.1476, 0.6839, 0.3026]], "relaxed_in": "r²SCAN", "starting_structure": "a calculated one from the Materials Project", "slab": {"atoms": 69, "thickness_A": 12.2, "surface_cell": {"a": 8.14, "b": 9.54, "gamma": 64.7}}}, "ground_state": {"method": "r²SCAN", "program": "dft", "energy_above_hull_meV_per_atom": 97, "magnetic_order": "ferromagnetic"}, "notes_on_the_results": {"notes": ["The crystal has next to no gap, but the slab has one of 0.89 eV, and its Fermi level is taken at the middle of that. So its levels are unreliable, and aren't given as values.", "By its gap, even the slab's middle seems to have lost the crystal's carriers. So the surface energy and stress may depend on the slab's thickness, and needn't be a thick crystal's.", "Relaxing forms new O–O bonds of 1.50 Å.", "It moves O atoms by up to 1.8 Å, so the values are of a face that has rearranged, and may no longer end as it was cut.", "Another cut of this face gives 0.9 J/m², as the mean of its two sides.", "The remaining notes are on the crystal's structure and ground state.", "The ground state's Fermi level lies about 0.2 eV below a gap of about 3.9 eV, with 1 hole between them for every 23 atoms. A functional without exact exchange, or a high symmetry, can spread out a carrier that the real crystal traps."]}, "run_times": {"this_property": ["The learned potential PET-OMat, first guess at the structure, which DFT may not use (23 atoms): 15 s on 4 vCPUs (AMD EPYC).", "The learned potential PET-OMat, screening and relaxations of candidate slabs, 5 runs: from 2.1 min (at most 96 atoms, 1 face) to 8.1 min (at most 96 atoms, 9 faces) on 16 vCPUs (AMD EPYC), summing to 22 min.", "r²SCAN relaxation in a fixed cell, 4 runs (spin-polarised, cell with vacuum): from 1.7 min (46 atoms, 40 k-points, 6 steps) to 25 min (69 atoms, 20 k-points, 15 steps) on 16 vCPUs, summing to 53 min.", "r²SCAN single point, 7 runs (spin-polarised): from 65 s (23 atoms, 704 k-points) to 12 min (69 atoms, 42 k-points, cell with vacuum) on 16 vCPUs, summing to 45 min.", "r²SCAN single point with band energies, 2 runs (69 atoms, 42 k-points, bands at 17 k-points, spin-polarised, cell with vacuum): 4.6 to 20 min each on 16 vCPUs.", "Together these used 38 vCPU-hours.", "These runs were for 4 cuts of its faces together."]}}